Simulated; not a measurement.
{"formula": "Y2ZrGaN", "space_group": "P4/mmm", "property": "orbital make-up of the electronic states", "method": {"name": "r²SCAN, with Löwdin's projections of the states", "program": "our DFT code", "known_error": "In our tests on 61 crystals, our DFT code and VASP agreed within 0.05 eV on a centre and 1 point on a share nine times in ten, but another choice of orbitals often changes a share by 10 to 60% of itself, and typically moves a centre by 0.1 eV, or by 0.3 for an early metal's d and 0.7 for a metal's p."}, "notes": ["Our DFT code projects the states on free atoms' orbitals, made orthogonal by Löwdin's method, and our own script averages over energy, so counts and shares are approximate.", "A shell's centre is the mean energy of the middle 80% of its filled states, over all its element's atoms, and its marks are the means around their 10% and 90% points. Its count includes its share of the bonds, so a formally empty shell has one too.", "What a shell has below the lowest energy that is counted, as in the 2s bands of N, O and F, is left out, so its count can be short.", "Energies are from the Fermi level, and states are counted down to −12 eV, or −17 for Ga 4s. A shell may have gaps between its marks, so its centre is a mean and needn't be a level. Weight in a distant band can pull a mark far out, and the centre too.", "Densities of states are of both spins, and are converged to about 5%, except beside narrow peaks and in dips. Those at the Fermi level are averaged over about 0.1 eV, so beside a steep edge they take in its tail.", "The rest of the states lies in shells that aren't named, such as most elements' outer s, or in no orbital, as between the atoms. Most metals' empty p shells aren't projected on, so their neighbours' counts and shares take in part of that weight.", "The d shell of Y is wide enough to take in part of the neighbours' states, so its weight in the filled states and at the Fermi level can be too high."], "caution": "The crystal's structure or ground state is in some doubt; see the notes after the results.", "structure": {"cell": {"a": 4.753, "c": 4.421}, "sites": [["Y", "2e", 0, 0.5, 0.5], ["Zr", "1a", 0, 0, 0], ["Ga", "1c", 0.5, 0.5, 0], ["N", "1b", 0, 0, 0.5]], "relaxed_in": "r²SCAN", "starting_structure": "a calculated one from the Alexandria database"}, "values": {"filled_shells": {"Y 4d": {"electrons_per_atom": 1.9, "centre_eV": -2.37, "lower_mark_eV": -5.7, "upper_mark_eV": -0.4}, "Zr 4d": {"electrons_per_atom": 2.8, "centre_eV": -2.06, "lower_mark_eV": -5.4, "upper_mark_eV": -0.3}, "Ga 4s": {"electrons_per_atom": 1.2, "centre_eV": -6.5, "lower_mark_eV": -7.0, "upper_mark_eV": -5.2}, "Ga 4p": {"electrons_per_atom": 2.5, "centre_eV": -1.97, "lower_mark_eV": -3.2, "upper_mark_eV": -1.2}, "N 2p": {"electrons_per_atom": 4.1, "centre_eV": -4.45, "lower_mark_eV": -5.6, "upper_mark_eV": -3.3}}, "states_at_the_fermi_level_per_eV_per_atom": 0.38, "mean_states_per_eV_per_atom_in_ranges_from_the_fermi_level": {"−1.5 to 0 eV": 0.47, "−0.3 to 0 eV": 0.48, "0 to 0.3 eV": 0.46, "0 to 1.5 eV": 0.74}, "shares_at_the_fermi_level_percent": {"Y 4d": 51, "Zr 4d": 39, "Ga 4p": 2, "N 2p": 2, "the rest": 5}, "states_at_the_fermi_level_per_eV_per_atom_of_its_element": {"Y 4d": 0.49, "Zr 4d": 0.75, "Ga 4s": 0.006, "Ga 4p": 0.047, "N 2p": 0.044}}, "ground_state": {"method": "r²SCAN", "program": "our DFT code", "energy_above_hull_meV_per_atom": 109, "magnetic_order": "antiferromagnetic"}, "notes_on_the_results": {"notes": ["Within 1.5 eV of the Fermi level the density of states, per eV and atom and averaged over about 0.1 eV, is highest (1.24) at +1.25 eV. Within 1.5 eV of the Fermi level it is lowest (0.24) at −0.90 eV.", "The remaining notes are on the crystal's structure and ground state.", "Only some starts reach its moments, and DFT often gives such a metal moments that the real one lacks, so this one's may not be real."]}, "run_times": {"this_property": ["Our DFT code, r²SCAN single point with density of states (10 atoms, 288 k-points, 1,500-point k-mesh for the density of states, spin-polarised): 39 s on 16 vCPUs (Intel Xeon)."]}}